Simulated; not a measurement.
{"formula": "InAl3As4", "space_group": "P-43m", "property": "a dopant's or impurity's charge states, levels and formation energy", "of": {"defect": "Ce on In's site"}, "series": ["Guests on In's site in InAl3As4 (P-43m)", "Ce on In's site in different crystals"], "results": {"r²SCAN": {"method": {"name": "r²SCAN supercell at one k-point, searched from several starting structures in PBEsol, corrected for its size, and set against HSE06's band edges, with the energies of the states that are stable or nearly so from a larger supercell of 96 atoms", "program": "VASP 6.6.1 for the supercells and the alignment of the band edges, and our DFT code for the host's permittivities, gap in HSE06 and competing phases, with our own scripts for the search, the relaxations and the size correction", "known_error": "Levels of a 4f shell weren't checked against measurement. In r²SCAN, Eu's lay 1.1 and 2.9 eV nearer the valence band, in two crystals, than an empirical model of spectra puts them. Formation energies were checked only for 8 interstitial 3d metals in Si, and were 0.43 eV (16%) from measured ones on average, and mostly too low.", "formation_energies": "They are VASP's, all lowered by 0.02 eV, which is our DFT code's difference from it on single points at a charge of 0, each with its own elements. That is because VASP's PAW files here are lighter."}, "values": {"host_band_gap_in_HSE06_eV": 2.15, "stable_charges": [1, 0], "transition_levels": [{"charges": "+1/0", "above_valence_band_eV": 0.25, "below_conduction_band_eV": 1.9}], "formation_energy_with_fermi_level_at_valence_band_top_eV": {"+2": 2.72, "+1": 2.33, "0": 2.58, "-1": 4.94, "-2": 7.84}, "formation_energy_with_fermi_level_in_mid_gap_eV": 2.58, "growth_for_these_energies": {"favours_the_defect": "most", "chemical_potentials_from_elements_at_0_K_eV": {"Ce": -3.54, "In": -0.78}, "in_equilibrium_with": ["the phases into which the crystal would decompose, in its place", "solid InAs from the Materials Project", "solid CeAs from the Materials Project"]}, "unpaired_electrons": {"+1": 0, "0": 1}}, "bader_charges": {"method": "Bader's partition of r²SCAN's density in our DFT code, on VASP's structures and spins, in units of e. They are usually much smaller than formal charges.", "by_the_cell's_charge": {"+1": {"guest": 1.69, "atom_that_it_replaces": 0.83, "nearest_neighbours": [{"element": "As", "count": 4, "mean_charge": -1.86, "in_the_perfect_crystal": -1.78}]}, "0": {"guest": 1.63, "atom_that_it_replaces": 0.83, "nearest_neighbours": [{"element": "As", "count": 4, "mean_charge": -1.98, "in_the_perfect_crystal": -1.78}]}}}, "second_code": {"method": "Our DFT code repeated the stable states in r²SCAN as single points on VASP's structures and spins, with its own PAW files and its own energies of the elements. It then searched each for a lower electronic state, with the spin free and the atoms held. The structures, the band edges, any change in a larger supercell and any hydrogen-like estimate are taken from the first calculation, so those aren't checked.", "levels_above_valence_band": {"(+1/0)": {"VASP_eV": 0.25, "dft_eV": 0.22, "difference_as_percent_of_the_gap": -1.2}}, "formation_energy_from_the_elements_in_mid_gap": {"VASP_eV": -0.15, "dft_eV": -0.18, "difference_as_percent": -13.5}, "search_by_charge": {"+1": "It found no state more than 0.05 eV lower.", "0": "It found no state more than 0.05 eV lower."}}, "g0w0": {"method": "Our DFT code ran G₀W₀ from r²SCAN, without spin–orbit coupling, on the host's own cell, with a k-mesh of 3×3×3, and on the defect's closed shells, with the supercell's 48 sites and one k-point. A closed shell's quasiparticle gives the level with the atoms held, and our own code corrects that for the cell's size, taking its charge as a point. VASP's energy of the relaxation that follows is added where an electron leaves, and subtracted where one arrives. A level that takes several electrons at once is the mean of its steps. These levels weren't converged in the cell's size or checked against measurements, and a d or f level can depend strongly on the functional from which G₀W₀ starts.", "host's_gap_eV": 2.34, "levels": {"(+1/0)": {"r²SCAN's_level_as_percent_of_HSE06's_gap": 12, "doubt": "Our DFT code warned of this quasiparticle, or it mixes several of r²SCAN's orbitals.", "G₀W₀'s_level_above_its_valence_band_eV": 0.46, "as_percent_of_its_gap": 20, "steps": [{"from_charge": 1, "to_charge": 0, "G₀W₀'s_level_with_the_atoms_held_eV": 0.55, "r²SCAN's_relaxation_energy_eV": 0.14, "change_in_a_larger_supercell_eV": 0.04}]}}}}, "HSE06": {"method": {"name": "HSE06 supercell at one k-point, with the atoms relaxed from where r²SCAN left them after a search in PBEsol, and also from where the other hybrid did, and corrected for its size, with r²SCAN's changes of energy in a larger supercell of 96 atoms", "program": "Our DFT code, after the semilocal runs in VASP 6.6.1, with our own scripts for the search, the relaxations and the size correction", "known_error": "Levels of a 4f shell weren't checked against measurement. In r²SCAN, Eu's lay 1.1 and 2.9 eV nearer the valence band, in two crystals, than an empirical model of spectra puts them."}, "values": {"host_band_gap_eV": 2.15, "stable_charges": [0], "transition_levels": []}}, "DD-RSH-CAM": {"method": {"name": "DD-RSH-CAM supercell at one k-point, with the atoms relaxed from where r²SCAN left them after a search in PBEsol, and also from where the other hybrid did, and corrected for its size, with r²SCAN's changes of energy in a larger supercell of 96 atoms", "program": "Our DFT code, after the semilocal runs in VASP 6.6.1, with our own scripts for the search, the relaxations and the size correction", "known_error": "Levels of a 4f shell weren't checked against measurement. In r²SCAN, Eu's lay 1.1 and 2.9 eV nearer the valence band, in two crystals, than an empirical model of spectra puts them."}, "values": {"host_band_gap_eV": 2.26, "stable_charges": [1, 0], "transition_levels": [{"charges": "+1/0", "above_valence_band_eV": 0.06, "below_conduction_band_eV": 2.2}]}}}, "formation_energy_from_the_elements_in_mid_gap": {"about": "The guest comes from its element at 0 K, and any atom that it replaces returns to its own, so no compound limits their chemical potentials. The Fermi level is in the middle of HSE06's gap, and each method has its own lowest charge there. The elements have r²SCAN's structures and magnetic orders in each method, but for weak moments and moves worth under 0.05 eV, and any change that r²SCAN found in a larger supercell is added in each. Unless it's noted otherwise, the r²SCAN and rev-vdW-DF2 values are VASP's, shifted by our DFT code's difference from it on single points in r²SCAN. The HSE06 value comes from the same code and supercells as its levels, with no dispersion forces. The rev-vdW-DF2 value comes from single points in VASP on r²SCAN's structures and spins, at each charge within 0.5 eV of the lowest in r²SCAN. HSE06's and rev-vdW-DF2's formation energies haven't been checked against measurements. HSE06's value rests on elemental Ce, and a hybrid is poorly suited to a metal with partly filled d bands.", "r²SCAN": {"program": "VASP, shifted towards our DFT code", "charge": 0, "energy_eV": -0.18}, "HSE06": {"program": "our DFT code", "charge": 0, "energy_eV": -1.04, "by_charge_with_fermi_level_at_valence_band_top_eV": {"0": -1.04}}, "rev-vdW-DF2": {"program": "VASP, shifted towards our DFT code", "charge": 0, "energy_eV": 0.4}, "agreement": {"on_the_sign": "they disagree", "spread_eV": 1.44, "spread_as_percent_of_the_mean_size": 267}}, "explaining_quantities": {"about": "These are for the first supercell, and the charges that came out stable, except those whose energy is only an estimate. Each functional relaxes from the last one's structure, and stops once it's predicted to gain under 8 meV more (16 in r²SCAN, after its first step), so distances may be a few hundredths of an Å off its own minimum, or still the last one's. One k-point can split bonds that should be equal, by as much as 6% for a soft centre in a narrow gap, and so a splitting of that size doesn't show a real distortion. A guest's move off its site may be false too. Orbitals are Kohn–Sham ones at the supercell's one k-point, which misses the band edges, and count from that functional's own valence-band top with no correction for the cell's charge, so they aren't transition levels. The nearest atoms needn't all be bonded.", "host_band_edges_on_r²SCAN's_structure_with_the_mean_potentials_aligned": {"r²SCAN": {"valence_band_top_eV": 0.0, "conduction_band_bottom_eV": 1.87}, "HSE06": {"valence_band_top_eV": -0.21, "conduction_band_bottom_eV": 1.94}}, "host_static_permittivity_in_r²SCAN_principal_values": [11.2, 11.2, 11.2], "r²SCAN": {"moments_and_shares": "within VASP's atomic spheres", "nearest_atoms_of_the_replaced_atom_Å": {"As": [2.61, 2.61, 2.61, 2.61]}, "by_charge": {"+1": {"nearest_atoms_Å": {"As": [2.75, 2.76, 2.77, 2.85]}, "guest_off_its_site_Å": 0.28, "largest_move_of_a_host_atom_Å": 0.28, "the_cell's_moment_μB": 0, "highest_filled_orbital": {"eV": -0.35, "percent_on_the_guest": 24}, "lowest_empty_orbital": {"eV": 0.25, "percent_on_the_guest": 97}}, "0": {"nearest_atoms_Å": {"As": [2.82, 2.83, 2.84, 2.84]}, "guest_off_its_site_Å": 0.07, "largest_move_of_a_host_atom_Å": 0.26, "the_cell's_moment_μB": 1, "moment_on_the_guest_μB": 0.96, "highest_filled_orbital": {"eV": 0.6, "percent_on_the_guest": 98}, "lowest_empty_orbital": {"eV": 1.57, "percent_on_the_guest": 99}}}}, "HSE06": {"moments_and_shares": "Hirshfeld's and Voronoi's, in our DFT code", "nearest_atoms_of_the_replaced_atom_Å": {"As": [2.6, 2.6, 2.6, 2.6]}, "by_charge": {"0": {"nearest_atoms_Å": {"As": [2.8, 2.81, 2.81, 2.82]}, "guest_off_its_site_Å": 0.06, "largest_move_of_a_host_atom_Å": 0.24, "the_cell's_moment_μB": 1, "moment_on_the_guest_μB": 1.01, "highest_filled_orbital": {"eV": -0.28, "percent_on_the_guest": 16}, "lowest_empty_orbital": {"eV": 2.5, "percent_on_the_guest": 8}}}}, "DD-RSH-CAM": {"moments_and_shares": "Hirshfeld's and Voronoi's, in our DFT code", "nearest_atoms_of_the_replaced_atom_Å": {"As": [2.61, 2.61, 2.61, 2.61]}, "by_charge": {"+1": {"nearest_atoms_Å": {"As": [2.81, 2.84, 2.85, 2.87]}, "guest_off_its_site_Å": 0.42, "largest_move_of_a_host_atom_Å": 0.62, "the_cell's_moment_μB": 2, "moment_on_the_guest_μB": 1.14, "highest_filled_orbital": {"eV": -0.36, "percent_on_the_guest": 6}, "lowest_empty_orbital": {"eV": 0.56, "percent_on_the_guest": 10}}, "0": {"nearest_atoms_Å": {"As": [2.79, 2.8, 2.81, 2.82]}, "guest_off_its_site_Å": 0.08, "largest_move_of_a_host_atom_Å": 0.23, "the_cell's_moment_μB": 1, "moment_on_the_guest_μB": 1.02, "highest_filled_orbital": {"eV": -0.31, "percent_on_the_guest": 8}, "lowest_empty_orbital": {"eV": 2.61, "percent_on_the_guest": 6}}}}}, "structure": {"host": {"relaxed_in": "r²SCAN", "relaxed_by": "our DFT code", "cell": {"a": 5.781}, "sites": [["In", "1a", 0, 0, 0], ["Al", "3c", 0, 0.5, 0.5], ["As", "4e", 0.2605, 0.2605, 0.2605]], "starting_structure": "an ordered model of a disordered alloy, made by putting other elements into a structure from the Materials Project or the Crystallography Open Database and relaxing it with the learned potential PET-OMat"}, "defect_in_r²SCAN": {"supercell_vectors_Å": [[-5.781, -5.781, 5.781], [-5.781, 5.781, 5.781], [-5.781, 0.0, -11.561]], "the_16_nearest_atoms_from_the_guest_by_charge_Å": {"+1": [["As", 1.79, 1.47, 1.48], ["As", -1.51, 1.41, -1.83], ["As", -1.51, -1.83, 1.42], ["As", 1.58, -1.69, -1.67], ["Al", 0.11, 2.77, 2.77], ["Al", -2.83, 2.74, -0.19], ["Al", -2.84, -0.2, 2.75], ["Al", 3.07, 2.77, -0.19], ["Al", 3.07, -0.21, 2.77], ["Al", 0.11, 2.75, -3.12], ["Al", 0.13, -3.13, 2.75], ["Al", -2.83, -3.13, -0.2], ["Al", -2.84, -0.21, -3.13], ["Al", 2.99, -0.2, -3.06], ["Al", 2.99, -3.08, -0.18], ["Al", 0.09, -3.08, -3.07]], "0": [["As", -1.63, 1.58, -1.68], ["As", 1.67, 1.58, 1.64], ["As", -1.59, -1.72, 1.6], ["As", 1.61, -1.69, -1.62], ["Al", -2.92, 2.86, -0.03], ["Al", 0.03, 2.87, 2.92], ["Al", -2.91, -0.09, 2.9], ["Al", 0.01, 2.87, -2.95], ["Al", 2.96, 2.87, 0.0], ["Al", 2.93, -0.09, -2.92], ["Al", -2.91, -0.06, -2.95], ["Al", 2.95, -0.06, 2.92], ["Al", -2.9, -3.01, -0.01], ["Al", 0.02, -3.01, 2.92], ["Al", 2.93, -3.0, -0.02], ["Al", 0.02, -3.0, -2.94]]}}}, "notes": {"on all the methods": ["Charges from +2 to −3 were calculated, in a supercell of 48 atoms whose images lie 10.0 Å apart. There, at one mean-value k-point, away from Γ, VASP relaxed 75 defect structures with PBEsol, and then, with r²SCAN, the best at each charge that the defect held. A relaxation stops, often at its first step in the second functional, once it is predicted to gain under 4 meV more in the first or 8 meV in the second (16 after its first step), and that gain is counted. One that runs out of steps may have up to 50 meV left. The size correction (after Kumagai and Oba) uses a static permittivity of 11.2. Of the structures in PBEsol, 32 began from random distortions, at charges of +2, +1, 0 and −1. Where PBEsol left other forms near the best there, the lowest few were relaxed in r²SCAN too. Last, eight in PBEsol began from the best structure of a nearby charge. That stage, with its finds carried to nearby charges, lowered the first supercell's own state by 0.06 eV at +1. Since the first supercell's size can decide between close structures, one more of them, at a charge of 0, was relaxed in r²SCAN in a larger one too. No clearly lower state came of that.", "Only the nearest neighbours are listed, so longer bonds may be left out.", "Every value leaves out spin–orbit coupling, which in r²SCAN narrows the host's gap by 0.10 eV (5%).", "The host was relaxed with its symmetry kept. On a coarser k-mesh that both codes took, VASP's gap with the supercell's PAW files differs from our DFT code's in HSE06 by +0.001 eV (+0.0%), and in DD-RSH-CAM by +0.015 eV (+0.7%).", "DD-RSH-CAM's share of exact exchange comes from the electronic permittivity in r²SCAN, and wasn't made self-consistent. Fitted to the screening in the random-phase approximation on r²SCAN's bands, its inverse range is 1.19 Å⁻¹.", "The search can still miss a lower structure. In 91 settled defects of a random sample, twelve further random starting structures at each charge that they held lowered the least energy at some Fermi level by over 0.1 eV in 11, in r²SCAN's first supercell. The median of those falls was 0.4 eV (17% of the gap), and the largest 1.9 eV. Counting unstable charges too, 27 of 424 states fell by over 0.1 eV. This record's values include no such further random structures.", "At a charge of +1, the stage with random starts replaced the search's earlier state, for a gain of under 0.5 eV. That earlier state didn't go on to any larger supercell or hybrid, where it could be the lower. ", "To scale any error here, 0.1 eV is 4.6% of this crystal's gap in HSE06. The tests and other runs of ours that the methods' notes cite mostly used earlier builds of the programs."], "on r²SCAN": ["Aligned by the mean electrostatic potential, HSE06's valence-band top lies 0.21 eV below r²SCAN's, and its conduction-band bottom 0.07 eV above r²SCAN's, whose gap is 1.87 eV with the supercell's settings. Unless it is said below, a deep level stays put while those edges move, so its depth changes by that edge's shift.", "With r²SCAN, VASP also relaxed the states that are stable or nearly so in a larger supercell, of 96 atoms whose images lie 14.2 Å apart, and corrected them likewise. That changed their energies by −0.03 eV at +1 and +0.01 eV at 0. One more state was run in that cell, but at a charge of −1, a carrier that was held in the first cell didn't stay localised there by our test, which can be too strict, so its energy is less sure. The results include those changes, while the structures and the relaxation that follows a capture are the first cell's. Any other charge takes the change of the nearest one that was repeated. Counting from the valence-band top, the first cell alone gave (+1/0) at 0.21 eV.", "No negative state was found to be stable in the gap (though the crossing (0/−1) lies only 0.21 eV inside the conduction band).", "At a charge of +1, it has 4 As at 2.75 to 2.85 Å, where In had 4 As at 2.61 Å, and lies 0.3 Å off the site. At a charge of 0, with one unpaired electron and 96% of the atoms' spin on one Ce, it has 4 As at 2.83 Å, where In had 4 As at 2.61 Å.", "These energies put the crystal 11 meV per atom above its competing phases of other formulas, which is within the functional's error, so it is taken as level with them, which narrows the chemical potentials' range or fixes them.", "At a charge of +1 the defect can capture an electron from the conduction-band bottom, which frees 1.90 eV. Of that relaxation, 0.04 eV is the correction for the cell's size, mostly for the ions' polarisation beyond it. The motion and its forces are only those within the cell. By the forces that set off that motion, the phonons' mean energy is 30 meV. That makes the band 0.15 eV wide at half its height in the cold, and 0.21 eV at 300 K. The two states' parabolas cross 5.8 eV up, which is the classical barrier to capture without light. Any error in HSE06's gap passes into these energies. Stiff modes rule the phonons' mean energy, and far softer ones the atoms' motion, so that Huang–Rhys factor can't be trusted. This isn't the light of a transition within Ce's own d or f shells, which wasn't calculated. In our tests of an earlier version of this method in GaN, emission peaks were 0.15 to 0.9 eV too low, or 4 to 26% of its gap.", "Where Ce has a partly filled d or f shell, its levels are less sure, since r²SCAN misplaces such a shell. Spin–orbit coupling is left out, though it is strong in the f shell of Ce.", "With the Fermi level at the valence-band top, the formation energy is 10.78 eV at a charge of −3. By these runs that charge is never stable, and in a larger cell the defect may not keep it.", "At a charge of +2, where it isn't stable, the last carriers may be the band's own, which only so small a cell holds near the defect.", "The chemical potentials rest on energies at 0 K in r²SCAN, by our DFT code, of the elements, the host and any competing phases, each relaxed within its symmetry and searched for lower magnetic states in small cells. Those phases were picked from lists of known and predicted crystals by earlier calculations and learned potentials' estimates, so one may have been missed. Unmeasured cells that seem to be only the host with a little of the guest weren't counted.", "The formation energy depends only on the difference between the two chemical potentials, and other pairs may give the same."], "on HSE06": ["Our DFT code then relaxed the perfect cell and eight of the defect's structures in HSE06, on the same lattice. The perfect cell's atoms moved by up to 0.01 Å, which gained 0.00 eV, and the defect's structures were given the same moves beforehand. The valence-band top and the gap of 2.15 eV are HSE06's by our DFT code for the crystal's own cell, whose atoms were relaxed likewise, but on a k-mesh and with its symmetry kept. That hardly changed the gap.", "At each structure's end our DFT code searched for a lower electronic state, with the net spin free. The atoms were held in that search, so it can miss a state that is lower only once they have moved. At a charge of +1 the state that counts is that search's, with opposed moments and no net spin, and lies 0.37 eV below the state with no net spin from which the search began, which is part of its gain on relaxing.", "At a charge of +1 the defect was also relaxed from the structure and spin that it has in DD-RSH-CAM, which gave no clearly lower state that it holds tightly.", "With r²SCAN, VASP also relaxed the states that are stable or nearly so in a larger supercell, of 96 atoms whose images lie 14.2 Å apart, and corrected them likewise. That changed their energies by −0.03 eV at +1 and +0.01 eV at 0. One more state was run in that cell, but at a charge of −1, a carrier that was held in the first cell didn't stay localised there by our test, which can be too strict, so its energy is less sure. HSE06 wasn't run in that cell, and its energies at those charges are given the same changes. Any other charge takes the change of the nearest one that was repeated.", "The defect is neutral at every Fermi level, with no level found in the gap. No positive state was found to be stable in the gap (though the crossing (+1/0) lies only 0.01 eV inside the valence band). No negative state was found to be stable in the gap (though the crossing (0/−1) lies only 0.30 eV inside the conduction band).", "Counting from the valence-band top, the study from r²SCAN's energies, in the same gap, has (+1/0) at 0.25 eV.", "At a charge of 0, with one unpaired electron and 99% of the atoms' spin on one Ce, it has 4 As at 2.81 Å, where In had 4 As at 2.60 Å.", "The defect's own relaxation in HSE06 gained 0.04 eV at +2, 0.40 eV at +1, 0.01 eV at 0, 0.01 eV at −1, 0.02 eV at −2 and 0.03 eV at −3.", "Where Ce has a partly filled d or f shell, its levels are less sure, since its starting structures and spins come from semilocal functionals, and a hybrid too can misplace such a shell. Spin–orbit coupling is left out, though it is strong in the f shell of Ce."], "on DD-RSH-CAM": ["Our DFT code then relaxed the perfect cell and eight of the defect's structures in DD-RSH-CAM, on the same lattice. The perfect cell's atoms hardly moved. The valence-band top and the gap of 2.26 eV are DD-RSH-CAM's by our DFT code for the crystal's own cell, whose atoms were relaxed likewise, but on a k-mesh and with its symmetry kept. That hardly changed the gap. DD-RSH-CAM's share of exact exchange falls from 100% at short range to 11% at long range, which is the inverse of the crystal's electronic permittivity, and is half way between at 0.4 Å.", "At each structure's end our DFT code searched for a lower electronic state, with the net spin free. The atoms were held in that search, so it can miss a state that is lower only once they have moved. For the states that count it found none more than 0.03 eV lower.", "At a charge of +1 the defect was also relaxed from the structure and spin that it has in HSE06, which gave no clearly lower state that it holds tightly.", "With r²SCAN, VASP also relaxed the states that are stable or nearly so in a larger supercell, of 96 atoms whose images lie 14.2 Å apart, and corrected them likewise. That changed their energies by −0.03 eV at +1 and +0.01 eV at 0. One more state was run in that cell, but at a charge of −1, a carrier that was held in the first cell didn't stay localised there by our test, which can be too strict, so its energy is less sure. DD-RSH-CAM wasn't run in that cell, and its energies at those charges are given the same changes. Any other charge takes the change of the nearest one that was repeated.", "As the Fermi level rises through the gap, the defect's charge goes from +1 to 0. (+1/0) lies 0.06 eV above the valence-band top and 2.20 eV below the conduction-band bottom. No negative state was found to be stable in the gap (though the crossing (0/−1) lies only 0.22 eV inside the conduction band).", "Counting from the valence-band top, the study from r²SCAN's energies, in HSE06's gap of 2.2 eV, has (+1/0) at 0.25 eV. That puts (+1/0) 1.90 eV below HSE06's conduction-band bottom.", "At a charge of +1, with two unpaired electrons and 57% of the atoms' spin on one Ce, it has 4 As at 2.81 to 2.87 Å, where In had 4 As at 2.61 Å, and lies 0.4 Å off the site. At a charge of 0, with one unpaired electron and 99% of the atoms' spin on one Ce, it has 4 As at 2.79 to 2.82 Å, where In had 4 As at 2.61 Å.", "The defect's own relaxation in DD-RSH-CAM gained 0.04 eV at +2, 0.01 eV at +1, 0.01 eV at 0, 0.01 eV at −1, 0.03 eV at −2 and 0.02 eV at −3.", "Where Ce has a partly filled d or f shell, its levels are less sure, since its starting structures and spins come from semilocal functionals, and a hybrid too can misplace such a shell. Spin–orbit coupling is left out, though it is strong in the f shell of Ce.", "The level (+1/0) lies so near the valence-band top that the charge +1 may not be stable.", "The search can miss holes that are trapped on separate anions, and the hybrid was given a further start for them only where its notes say so, on one choice of atoms. So a state with several holes may lie lower than any here, by some tenths of an eV or more, which would move or add levels on the valence band's side."]}, "run_times": ["HSE06 single point, with a search for lower states, in our DFT code (48 atoms): 124 s on 8 vCPUs (AMD EPYC).", "HSE06 relaxation, with a search for lower states, in our DFT code, 9 runs (48 atoms): 80 to 2,696 s each on 8 vCPUs (AMD EPYC, Intel Xeon).", "HSE06 band edges of the host in our DFT code, 2 runs (8 atoms): 7 to 12 s each on 16 vCPUs (AMD EPYC).", "HSE06 relaxation of the host's own cell in our DFT code (8 atoms): 13 s on 8 vCPUs (AMD EPYC).", "DD-RSH-CAM single point, with a search for lower states, in our DFT code (48 atoms): 121 s on 8 vCPUs (AMD EPYC).", "DD-RSH-CAM relaxation, with a search for lower states, in our DFT code, 9 runs (48 atoms): 56 to 6,047 s each on 8 vCPUs (AMD EPYC, Intel Xeon).", "DD-RSH-CAM band edges of the host in our DFT code, 2 runs (8 atoms): 8 to 15 s each on 16 vCPUs (AMD EPYC).", "DD-RSH-CAM relaxation of the host's own cell in our DFT code (8 atoms): 19 s on 8 vCPUs (AMD EPYC).", "HSE06 single point of a reference in our DFT code, 2 runs (1 atoms): 15 s each on 8 vCPUs (AMD EPYC).", "r²SCAN single point, with a search for lower states, in our DFT code, 3 runs (48 atoms): 37 to 405 s each on 8 vCPUs (AMD EPYC, Intel Xeon).", "r²SCAN single point of a reference in our DFT code, 2 runs (1 atoms): 3 to 6 s each on 8 vCPUs (AMD EPYC).", "G₀W₀ of the host in our DFT code (8 atoms): 47 s on 16 vCPUs (Intel Xeon).", "G₀W₀ of a doped supercell in our DFT code (48 atoms): 46 s on 16 vCPUs (AMD EPYC)."]}